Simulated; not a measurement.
{"formula": "Sc3NiAl3Sn2", "space_group": "P-62m", "property": "electric field gradients and quadrupole couplings", "method": {"name": "r²SCAN", "program": "our DFT code", "known_error": "In our tests on 74 crystals, 83 quadrupole couplings of various elements lay typically 10% from the measured ones, and within 25% four times in five, though small ones can be far off."}, "notes": ["The gradients are for atoms at rest. Vzz is the tensor's principal value of largest size. A coupling is the size of eQVzz/h, for the isotope's tabulated quadrupole moment Q (Stone, IAEA, INDC(NDS)-0833, 2021).", "Spin–orbit coupling is left out, which can move the gradients at and beside Sn. In our tests it moved some heavy elements' by next to nothing, and Bi's in Bi₂Se₃ by over half.", "The gradient at Ni is less sure than the known error says. In our repeats of gradients over 0.3 × 10²¹ V/m² that passed our other checks, our DFT code's and VASP's sizes differed by over a quarter at 17 of 48 sites of Ni and 12 of 44 of Ir, against 4% of all others."], "caution": "Some of these results are doubtful; see the notes after them.", "structure": {"cell": {"a": 6.991, "c": 4.047}, "sites": [["Sc", "3f", 0.3825, 0, 0], ["Ni", "1a", 0, 0, 0], ["Al", "3g", 0.7783, 0, 0.5], ["Sn", "2d", "1/3", "2/3", 0.5]], "relaxed_in": "r²SCAN", "starting_structure": "a calculated one from the Alexandria database"}, "values": {"sites": {"Sc": {"Vzz_1e21_V_per_m2": 0.27, "asymmetry": 0.89, "isotope": "45Sc", "quadrupole_coupling_size_MHz": 1.44, "highest_NQR_line_MHz": 0.283}, "Ni": {"Vzz_1e21_V_per_m2": 0.2, "asymmetry": 0.0, "isotope": "61Ni", "quadrupole_coupling_size_MHz": 0.793, "highest_NQR_line_MHz": 0.396}, "Al": {"Vzz_1e21_V_per_m2": -1.74, "asymmetry": 0.45, "Vzz_axis": "along c", "isotope": "27Al", "quadrupole_coupling_size_MHz": 6.17, "highest_NQR_line_MHz": 1.78}, "Sn": {"Vzz_1e21_V_per_m2": -11.3, "asymmetry": 0.0}}}, "ground_state": {"method": "r²SCAN", "program": "our DFT code", "energy_above_hull_meV_per_atom": 35, "magnetic_order": "none"}, "notes_on_the_results": {"notes": ["By Löwdin's projections, Al's p orbital along the axis of Vzz holds 0.97 electrons, and the two across it 0.75 each on average. These counts move charge from anions to cations, so they compare only between sites with like neighbours, and to about 0.03 electron. In our tests such counts followed large changes of a gradient, but not always those of about 10%.", "At Sc, Ni and Sn, a coarser mesh of k-points may change the gradient by up to a quarter, or by 0.04 × 10²¹ V/m² where it is small.", "Where the asymmetry is near 1, Vzz's sign and axis say little."]}, "run_times": {"this_property": ["Our DFT code, r²SCAN single point with electric field gradients (9 atoms, 2,880 k-points): 21 s on 16 vCPUs (AMD EPYC).", "Our DFT code, r²SCAN single point with electric field gradients (9 atoms, 1,296 k-points): 34 s on 4 vCPUs (AMD EPYC).", "Our DFT code, r²SCAN single point (9 atoms, 588 k-points): 26 s on 4 vCPUs (AMD EPYC).", "Together these used 9.6 vCPU-minutes."]}}